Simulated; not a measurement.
{"formula": "C4H12AlLi", "space_group": "P2_1/c", "property": "effective masses", "method": {"name": "r²SCAN+rVV10 without spin–orbit coupling or phonons, as the bare bands' conductivity masses, averaged over each edge's carriers at 300 K", "program": "The DFT code and BoltzTraP2 26.3.1", "known_error": "We have no test on bands as narrow as its holes', whose masses depend strongly on the functional, and whose real carriers often hop as small polarons, while in our tests the electrons' masses of 12 semiconductors were 8% off HSE06's."}, "notes": ["The layers lie in the ab plane.", "A carrier's mass is the harmonic mean over directions.", "The distance to the next band is the least at one k-point, among the states within 0.1 eV of the edge.", "A density-of-states mass gives the effective density of states at 300 K, and can lie under the conductivity mass where a band isn't parabolic.", "The remaining notes are on the crystal's structure and ground state.", "The gap in r²SCAN+rVV10 is typically 20 to 30% too narrow, by our tests."], "values": {"electron_mass_mₑ": 0.57, "electron_masses_by_direction_mₑ": {"at 14° from [101]": 0.56, "along b": 0.57, "at 18° from [10−1]": 0.59}, "electron_mass_within_layers_mₑ": 0.58, "electron_density_of_states_mass_mₑ": 0.56, "effective_density_of_conduction_states_at_300_K_per_cm3": 1.1e+19, "conduction_bottom_at": "Γ", "distance_to_the_next_conduction_band_eV": 0.9, "hole_mass_mₑ": 22, "hole_masses_by_direction_mₑ": {"at 7° from a": 19, "along b": 23, "at 7° from the normal to the ab plane": 26}, "hole_mass_within_layers_mₑ": 21, "hole_density_of_states_mass_mₑ": 15, "effective_density_of_valence_states_at_300_K_per_cm3": 1.5e+21, "valence_top_at": "Γ", "distance_to_the_next_valence_band_eV": 0.0}, "structure": {"cell": {"a": 6.199, "b": 11.378, "c": 10.473, "beta": 117.81}, "sites": [["Li", "4e", 0.1671, 0.0651, 0.2731], ["Al", "4e", 0.2046, 0.6929, 0.254], ["C", "4e", 0.0949, 0.1558, 0.4363], ["C", "4e", 0.1968, 0.6337, 0.7849], ["C", "4e", 0.201, 0.6027, 0.4203], ["C", "4e", 0.5048, 0.6429, 0.241], ["H", "4e", 0.0306, 0.6096, 0.791], ["H", "4e", 0.0482, 0.6082, 0.4458], ["H", "4e", 0.0421, 0.1931, 0.5142], ["H", "4e", 0.1424, 0.0642, 0.4724], ["H", "4e", 0.1976, 0.5926, 0.6903], ["H", "4e", 0.2498, 0.5096, 0.4248], ["H", "4e", 0.2648, 0.2015, 0.4584], ["H", "4e", 0.3578, 0.6052, 0.8831], ["H", "4e", 0.3528, 0.6434, 0.5144], ["H", "4e", 0.388, 0.0859, 0.1663], ["H", "4e", 0.4479, 0.5934, 0.1404], ["H", "4e", 0.6148, 0.7189, 0.2428]], "relaxed_in": "r²SCAN+rVV10", "starting_structure": "a measured one from the Crystallography Open Database"}, "ground_state": {"method": "r²SCAN+rVV10", "program": "dft", "energy_above_hull_meV_per_atom": 45, "magnetic_order": "none"}, "notes_on_the_results": {"notes": ["The remaining notes are on the crystal's structure and ground state.", "Its volume ends 7% smaller than in the measured structure from which it began. The calculation leaves out thermal and zero-point expansion."]}, "run_times": {"this_property": ["r²SCAN+rVV10 single point with band energies, 5 runs (72 atoms, 20 k-points): from 12 s (bands at 30 k-points) to 59 s (bands at 320 k-points) on 16 vCPUs (AMD EPYC), summing to 2.9 min.", "BoltzTraP2, band interpolation and Boltzmann transport (72 atoms, 14 bands, 306 irreducible k-points): 5 s on 4 vCPUs (AMD EPYC).", "Together these used 47 vCPU-minutes."]}}